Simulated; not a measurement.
{"formula": "Tl3Re2OBr10", "space_group": "I4/mmm", "property": "orbital make-up of the electronic states", "method": {"name": "r²SCAN+rVV10, with Löwdin's projections of the states", "program": "our DFT code", "known_error": "In our tests on 61 crystals, our DFT code and VASP agreed within 0.05 eV on a centre and 1 point on a share nine times in ten, but another choice of orbitals often changes a share by 10 to 60% of itself, and typically moves a centre by 0.1 eV, or by 0.3 for an early metal's d and 0.7 for a metal's p."}, "notes": ["Our DFT code projects the states on free atoms' orbitals, made orthogonal by Löwdin's method, and our own script averages over energy, so counts and shares are approximate.", "A shell's centre is the mean energy of the middle 80% of its filled states, over all its element's atoms, and its marks are the means around their 10% and 90% points. Its count includes its share of the bonds, so a formally empty shell has one too.", "What a shell has below the lowest energy that is counted, as in the 2s bands of N, O and F, is left out, so its count can be short.", "Energies are from the valence-band top, and states are counted down to −12 eV, or −17 for Tl 6s. A shell may have gaps between its marks, so its centre is a mean and needn't be a level. Weight in a distant band can pull a mark far out, and the centre too.", "The shares of the highest filled and the lowest empty state are means over any states that are degenerate with them. Those within 0.3 eV can differ, since a flatter band nearby can outweigh that state.", "The rest of the states lies in shells that aren't named, such as most elements' outer s, or in no orbital, as between the atoms. Most metals' empty p shells aren't projected on, so their neighbours' counts and shares take in part of that weight.", "These states are calculated without spin–orbit coupling, which would split Br 4p, Re 5d and Tl 6p.", "The remaining notes are on the crystal's structure and ground state.", "Without a U, the gap in r²SCAN+rVV10 of a compound with moments on an open d shell can be several times too narrow.", "The magnetic orders were compared without spin–orbit coupling, which is strong on Re, and can change which is lowest.", "r²SCAN+rVV10 can choose the wrong magnetic order, or give one to a crystal that really has none."], "caution": "The crystal's structure or ground state is in some doubt; see the notes after the results.", "structure": {"cell": {"a": 7.331, "c": 17.737}, "sites": [["Tl", "2a", 0, 0, 0], ["Tl", "4d", 0, 0.5, 0.25], ["Re", "4e", 0, 0, 0.3963], ["O", "2b", 0, 0, 0.5], ["Br", "4e", 0, 0, 0.253], ["Br", "16m", 0.2412, 0.2412, 0.3886]], "relaxed_in": "r²SCAN+rVV10", "starting_structure": "a calculated one, made by putting other elements into a structure from the Materials Project or the Crystallography Open Database and relaxing it with the learned potential PET-OMat"}, "values": {"filled_shells": {"Tl 6s": {"electrons_per_atom": 2.0, "centre_eV": -4.17, "lower_mark_eV": -5.8, "upper_mark_eV": -1.6}, "Tl 6p": {"electrons_per_atom": 0.6, "centre_eV": -2.89, "lower_mark_eV": -4.7, "upper_mark_eV": -1.1}, "Re 5d": {"electrons_per_atom": 5.0, "centre_eV": -3.42, "lower_mark_eV": -6.4, "upper_mark_eV": -0.3}, "O 2p": {"electrons_per_atom": 4.6, "centre_eV": -6.05, "lower_mark_eV": -8.1, "upper_mark_eV": -2.5}, "Br 4p": {"electrons_per_atom": 5.3, "centre_eV": -2.6, "lower_mark_eV": -4.8, "upper_mark_eV": -1.1}}, "shares_within_0.3_eV_of_the_valence_band_top_percent": {"Re 5d": 53, "Br 4p": 38, "O 2p": 5, "Tl 6p": 2, "Tl 6s": 1, "the rest": 1}, "shares_within_0.3_eV_of_the_conduction_band_bottom_percent": {"Re 5d": 63, "Br 4p": 28, "O 2p": 5, "Tl 6p": 3, "Tl 6s": 1, "the rest": 1}, "shares_of_the_highest_filled_state_percent": {"Re 5d": 53, "Br 4p": 37, "O 2p": 7, "Tl 6p": 1, "the rest": 1}, "shares_of_the_lowest_empty_state_percent": {"Re 5d": 65, "Br 4p": 24, "Tl 6p": 5, "O 2p": 4, "the rest": 1}}, "ground_state": {"method": "r²SCAN+rVV10", "program": "our DFT code", "energy_above_hull_meV_per_atom": 49, "magnetic_order": "antiferromagnetic"}, "notes_on_the_results": {"notes": ["The remaining notes are on the crystal's structure and ground state.", "A distortion to a lower symmetry shifts atoms by up to 0.05 Å, which is averaged out in the structure that is given.", "The ground state's band edges weren't searched for again with spin–orbit coupling, so its gap with that may be too wide."]}, "run_times": {"this_property": ["Our DFT code, r²SCAN+rVV10 single point with density of states (32 atoms, 48 k-points, 294-point k-mesh for the density of states, spin-polarised): 9.1 min on 16 vCPUs (AMD EPYC)."]}}